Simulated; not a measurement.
{"material": "amorphous Hf₅₂Si₂₈La₁₄Ti₆ oxide", "nominal_atomic_percent": {"Hf": 17.75, "La": 4.78, "O": 65.87, "Si": 9.56, "Ti": 2.05}, "how_its_cells_were_made": "The learned potential PET-MAD-S 1.6 cooled 6 melts of about 100 atoms (starting temperature 4300 to 4500 K) at 94 to 98 K/ps, with its pressure corrected to DFT's, to 45% of their starting temperature, and then to 300 K in a few ps. VASP, in r²SCAN+rVV10 without spin, then relaxed each glass's atoms and volume at 0 K. Springs kept the hot anions from pairing. So fast a quench leaves more disorder than a real glass has, and the composition may really crystallise or unmix.", "cell": "Number 5 of 6. One cell's values scatter about the glass's.", "atoms_in_the_cell": {"Hf": 18, "La": 4, "O": 66, "Si": 10, "Ti": 2}, "structure": {"method": "A learned potential's quench, last relaxed in r²SCAN+rVV10 by our DFT code.", "cubic_cell_side_angstrom": 10.834, "positions_angstrom": {"Hf": [[3.36, 6.75, 7.96], [5.46, 7.84, 2.89], [5.72, 0.35, 8.4], [7.5, 8.47, 5.63], [8.49, 6.01, 0.16], [8.43, 9.06, 1.57], [10.23, 0.5, 9.68], [9.62, 3.41, 4.48], [2.66, 10.64, 9.89], [4.1, 3.79, 3.54], [9.55, 6.9, 3.66], [3.28, 10.75, 3.24], [8.76, 0.69, 6.7], [1.19, 3.81, 7.06], [1.81, 2.32, 1.17], [0.85, 7.88, 9.52], [4.63, 3.92, 6.89], [4.92, 8.32, 10.43]], "La": [[0.89, 8.7, 5.94], [8.54, 3.46, 8.63], [2.39, 6.52, 1.58], [6.88, 1.36, 3.72]], "O": [[2.97, 4.63, 7.89], [5.85, 3.31, 2.38], [4.07, 4.76, 1.64], [3.65, 8.8, 3.1], [3.46, 3.37, 5.41], [6.58, 4.35, 7.59], [0.87, 9.89, 9.11], [5.1, 0.49, 2.39], [6.31, 8.84, 1.3], [1.86, 10.78, 4.74], [9.0, 4.12, 0.42], [2.53, 5.15, 3.53], [9.98, 7.91, 8.5], [10.02, 10.08, 0.57], [1.47, 7.37, 7.7], [5.57, 8.46, 4.87], [10.65, 6.15, 10.47], [4.78, 5.95, 6.76], [1.14, 1.21, 10.39], [2.17, 6.14, 9.85], [0.3, 2.14, 4.46], [5.56, 5.95, 3.65], [9.92, 1.67, 8.11], [8.37, 2.15, 5.38], [6.17, 9.81, 9.79], [0.91, 7.21, 3.92], [8.76, 10.16, 8.56], [10.11, 3.95, 6.37], [7.22, 1.48, 7.74], [1.52, 4.25, 0.57], [3.73, 0.17, 8.39], [7.94, 5.78, 9.09], [5.22, 6.89, 9.02], [1.45, 5.47, 5.91], [1.56, 1.89, 6.72], [10.23, 9.15, 2.82], [7.84, 10.38, 5.31], [4.43, 10.78, 4.96], [7.58, 0.08, 1.75], [3.04, 2.18, 2.82], [5.89, 1.36, 10.39], [3.43, 2.05, 10.69], [4.06, 10.09, 0.43], [10.79, 2.48, 1.68], [8.24, 8.17, 10.42], [5.93, 3.89, 5.01], [9.21, 7.07, 1.71], [4.8, 2.49, 8.4], [3.42, 8.52, 6.44], [6.73, 5.65, 1.1], [4.45, 7.23, 1.17], [0.42, 4.1, 8.92], [7.65, 8.09, 3.45], [1.55, 10.79, 1.94], [7.52, 7.99, 7.71], [9.45, 7.88, 5.39], [8.99, 1.72, 10.73], [5.77, 9.77, 6.96], [7.07, 6.34, 5.88], [1.17, 8.47, 0.79], [3.1, 8.46, 9.49], [8.55, 2.65, 2.66], [10.71, 5.05, 3.71], [5.52, 3.9, 10.52], [10.62, 0.02, 6.08], [8.22, 5.18, 4.03]], "Si": [[1.26, 5.66, 4.36], [9.28, 2.69, 1.2], [4.63, 9.43, 5.84], [0.41, 9.65, 1.63], [0.96, 5.03, 10.11], [8.56, 8.55, 8.83], [5.62, 4.47, 1.22], [4.81, 2.55, 10.03], [0.93, 1.05, 5.48], [6.7, 5.3, 4.64]], "Ti": [[5.91, 10.79, 0.85], [6.56, 6.16, 7.79]]}}, "density": {"method": "The volume that VASP's r²SCAN+rVV10 gave after the learned potential's quench.", "known_error": "It was 4% from the measured density (root mean square) in 45 oxide glasses and dense films.", "g_per_cm3": 6.79}, "thermal_conductivity": {"method": "Calculated by the harmonic theory of Allen and Feldman, in r²SCAN+rVV10 without spin, by our plane-wave PAW DFT code. That relaxed the cell's atoms again at its volume, to 0.003 eV/Å, and found its force constants by perturbation theory, at 500 eV and Γ. They were interpolated to 4×4×4 wavevectors, with the long-ranged forces of the Born charges. A mode's diffusivity sums its couplings to the others by the heat flux, and we gave that sum's delta function a Gaussian's standard deviation of 1.2 meV, which is four spacings of the lower half of the modes. The modes have Bose–Einstein statistics, and the structure is frozen at every temperature. Anharmonicity, the long free paths of sound waves, any electrons' heat and a film's interfaces are left out.", "known_error": "It usually reads low, and it failed its check on films. For about 55 bulk oxide glasses at room temperature, it gave a median 0.8 of the measured value, and 0.65 to 1.1 for eight in ten. About a quarter of those were measured as diffusivities, which we multiplied by our own heat capacities. For 19 oxide and nitride films the median was 0.8 too, but that range was 0.5 to 1.6, and it predicted the changes between one laboratory's films no better than assuming none. In–Zn and In–Ga–Zn oxides read 0.45 to 0.75, and no oxide of Hf or Zr could be checked. Other temperatures are nearly unchecked, and the cold values can be much lower still, as Si₃N₄'s was at 100 K.", "at_300_k_w_per_m_k": 0.669, "along_x_y_and_z_at_300_k_w_per_m_k": [0.689, 0.673, 0.645], "by_temperature_w_per_m_k": {"100 K": 0.332, "150 K": 0.455, "200 K": 0.549, "250 K": 0.618, "300 K": 0.669, "400 K": 0.736, "500 K": 0.775, "600 K": 0.799}}, "dielectric_response": {"method": "Perturbation theory in r²SCAN+rVV10 by our DFT code, on a shifted 2×2×2 mesh, with the ions' part from the harmonic modes at Γ. One soft mode can dominate that part in a cell.", "known_error": "These weren't themselves checked against measurements. In 356 oxide cells both constants were a median 2% above those of a method in VASP, whose static constant erred by about 25% against measured oxides. That one was 1.6 to 1.8 times too high for five of nine films with much La or Zr, and only 0.4 to 0.6 of the four highest measured constants, those of Nb₂O₅, SrTa₂O₆, LaLuO₃ and a bismuth borate.", "electronic_dielectric_constant": 3.77, "static_dielectric_constant": 17.1, "mean_born_charges_e": {"Hf": 4.85, "La": 4.29, "O": -2.25, "Si": 3.48, "Ti": 4.55}}, "run_times": ["r²SCAN+rVV10 relaxation, perturbation theory with a field and Allen–Feldman sums in our DFT code (100 atoms): 665 s on 16 vCPUs (AMD EPYC)."]}